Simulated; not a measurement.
{"series": "Wet etching by water, with 3 further water molecules: Si–SiH₃, with F or SiH₃ on the centre", "what_changes": "the number of SiH₃ groups on the centre", "about": "These values are gathered from the members' own records, and the series may have further members that aren't given here. A pair of members is compared in the methods that have both. The methods disagree on it if two put it in opposite orders, each by more than any stated margin, and it's otherwise too close to tell if one is within that margin. Signs are counted likewise. A percentage is null where the mean size is within the margin. Agreement between methods doesn't show that they're right.", "quantities": [{"quantity": "the free-energy barrier at 25 °C, in kJ/mol, as the largest rise from the separate reactants, their complex or an intermediate", "methods_and_checks": ["Each cluster is a free molecule, whose name gives the bond that breaks after a dash, or as atoms 1 and 2 of its SMILES, and one step's rate isn't a film's etch rate. The functionals' values are def2-TZVPD single points by PySCF 2.15.1, in SMD water unless another continuum is named, on B3LYP-D4's structures, which a learned potential proposed, and with B3LYP-D4's vibrations. Any CCSD(T) is Psi4 1.11's DLPNO, with MP2's correction to the basis limit and ωB97M-V's solvation. The separate reactants are the cluster alone, and the etchant with its waters, each at 1 mol/L but for water, which is pure. Every method's barrier is along the path whose top is the lowest found by ωB97M-V, though it may start from a minimum beside that path, and every method's highest free energy is on that same path, which needn't be the lowest by the other methods. These calculations missed their check against measurements. ωB97M-V's barriers are 13 kJ/mol (17%) off on average for molecules in water, and order 49 of 53 clearly different pairs rightly, but its differences are about as far off as the measured ones are large. Against films' etch rates it's 27 kJ/mol (30%) off for Si, Ge and their compounds, and 44 (54%) too low for metals' oxides. It orders only 24 of 35 clear pairs of films rightly, and wrongly makes nitride faster than silica in dilute HF, and Ge slower than Si in H₂O₂."], "members": [{"member": "SiF₃–SiH₃", "note": "Associative.", "ωB97M-V": 99.2, "PBE0-D3(BJ)": 96.1, "r²SCAN-D4": 87.8, "LC-ωPBE-D3(BJ)": 112.7, "CCSD(T)": 115.0, "ωB97M-V in C-PCM": 114.6}, {"member": "Si(SiH₃)F₂–SiH₃", "note": "Associative.", "ωB97M-V": 79.3, "PBE0-D3(BJ)": 77.0, "r²SCAN-D4": 71.2, "LC-ωPBE-D3(BJ)": 90.7, "CCSD(T)": 96.7, "ωB97M-V in C-PCM": 94.1}, {"member": "Si(SiH₃)₂F–SiH₃", "note": "Associative.", "ωB97M-V": 101.9, "PBE0-D3(BJ)": 100.8, "r²SCAN-D4": 97.1, "LC-ωPBE-D3(BJ)": 113.8, "CCSD(T)": 116.9, "ωB97M-V in C-PCM": 115.3}, {"member": "Si(SiH₃)₃–SiH₃", "note": "Direct.", "ωB97M-V": 155.4, "PBE0-D3(BJ)": 151.0, "r²SCAN-D4": 150.6, "LC-ωPBE-D3(BJ)": 167.7, "ωB97M-V in C-PCM": 168.0}], "agreement": {"margin": 4.0, "all methods": {"on_each_member's_sign": {"agree": 4, "disagree": 0}, "on_each_pair's_order": {"agree": 5, "disagree": 0, "too_close_to_tell": 1}}, "PBE0-D3(BJ) against ωB97M-V": {"on_each_member's_sign": {"agree": 4, "disagree": 0}, "on_each_pair's_order": {"agree": 5, "disagree": 0, "too_close_to_tell": 1}, "mean_difference": -2.73, "mean_absolute_difference_as_percent_of_the_mean_size": 2.5, "mean_absolute_difference_in_changes_between_members_as_percent_of_their_mean_size": 4.6}, "r²SCAN-D4 against ωB97M-V": {"on_each_member's_sign": {"agree": 4, "disagree": 0}, "on_each_pair's_order": {"agree": 5, "disagree": 0, "too_close_to_tell": 1}, "mean_difference": -7.28, "mean_absolute_difference_as_percent_of_the_mean_size": 6.7, "mean_absolute_difference_in_changes_between_members_as_percent_of_their_mean_size": 10.0}, "LC-ωPBE-D3(BJ) against ωB97M-V": {"on_each_member's_sign": {"agree": 4, "disagree": 0}, "on_each_pair's_order": {"agree": 5, "disagree": 0, "too_close_to_tell": 1}, "mean_difference": 12.3, "mean_absolute_difference_as_percent_of_the_mean_size": 11.3, "mean_absolute_difference_in_changes_between_members_as_percent_of_their_mean_size": 2.9}, "ωB97M-V in C-PCM against ωB97M-V": {"on_each_member's_sign": {"agree": 4, "disagree": 0}, "on_each_pair's_order": {"agree": 5, "disagree": 0, "too_close_to_tell": 1}, "mean_difference": 14.0, "mean_absolute_difference_as_percent_of_the_mean_size": 12.9, "mean_absolute_difference_in_changes_between_members_as_percent_of_their_mean_size": 4.2}, "CCSD(T) against ωB97M-V": {"on_each_member's_sign": {"agree": 3, "disagree": 0}, "on_each_pair's_order": {"agree": 2, "disagree": 0, "too_close_to_tell": 1}, "mean_difference": 16.1, "mean_absolute_difference_as_percent_of_the_mean_size": 17.2, "mean_absolute_difference_in_changes_between_members_as_percent_of_their_mean_size": 10.6}}}, {"quantity": "the path's highest free energy above the separate reactants at 25 °C, in kJ/mol", "methods_and_checks": ["Each cluster is a free molecule, whose name gives the bond that breaks after a dash, or as atoms 1 and 2 of its SMILES, and one step's rate isn't a film's etch rate. The functionals' values are def2-TZVPD single points by PySCF 2.15.1, in SMD water unless another continuum is named, on B3LYP-D4's structures, which a learned potential proposed, and with B3LYP-D4's vibrations. Any CCSD(T) is Psi4 1.11's DLPNO, with MP2's correction to the basis limit and ωB97M-V's solvation. The separate reactants are the cluster alone, and the etchant with its waters, each at 1 mol/L but for water, which is pure. Every method's barrier is along the path whose top is the lowest found by ωB97M-V, though it may start from a minimum beside that path, and every method's highest free energy is on that same path, which needn't be the lowest by the other methods. These calculations missed their check against measurements. ωB97M-V's barriers are 13 kJ/mol (17%) off on average for molecules in water, and order 49 of 53 clearly different pairs rightly, but its differences are about as far off as the measured ones are large. Against films' etch rates it's 27 kJ/mol (30%) off for Si, Ge and their compounds, and 44 (54%) too low for metals' oxides. It orders only 24 of 35 clear pairs of films rightly, and wrongly makes nitride faster than silica in dilute HF, and Ge slower than Si in H₂O₂."], "members": [{"member": "SiF₃–SiH₃", "ωB97M-V": 99.2, "PBE0-D3(BJ)": 96.1, "r²SCAN-D4": 87.8, "LC-ωPBE-D3(BJ)": 112.7, "CCSD(T)": 115.0, "ωB97M-V in C-PCM": 114.6}, {"member": "Si(SiH₃)F₂–SiH₃", "ωB97M-V": 79.3, "PBE0-D3(BJ)": 77.0, "r²SCAN-D4": 71.2, "LC-ωPBE-D3(BJ)": 90.7, "CCSD(T)": 96.7, "ωB97M-V in C-PCM": 94.1}, {"member": "Si(SiH₃)₂F–SiH₃", "ωB97M-V": 101.9, "PBE0-D3(BJ)": 100.8, "r²SCAN-D4": 97.1, "LC-ωPBE-D3(BJ)": 113.8, "CCSD(T)": 116.9, "ωB97M-V in C-PCM": 115.3}, {"member": "Si(SiH₃)₃–SiH₃", "ωB97M-V": 155.4, "PBE0-D3(BJ)": 151.0, "r²SCAN-D4": 150.6, "LC-ωPBE-D3(BJ)": 167.7, "ωB97M-V in C-PCM": 168.0}], "agreement": {"margin": 4.0, "all methods": {"on_each_member's_sign": {"agree": 4, "disagree": 0}, "on_each_pair's_order": {"agree": 5, "disagree": 0, "too_close_to_tell": 1}}, "PBE0-D3(BJ) against ωB97M-V": {"on_each_member's_sign": {"agree": 4, "disagree": 0}, "on_each_pair's_order": {"agree": 5, "disagree": 0, "too_close_to_tell": 1}, "mean_difference": -2.73, "mean_absolute_difference_as_percent_of_the_mean_size": 2.5, "mean_absolute_difference_in_changes_between_members_as_percent_of_their_mean_size": 4.6}, "r²SCAN-D4 against ωB97M-V": {"on_each_member's_sign": {"agree": 4, "disagree": 0}, "on_each_pair's_order": {"agree": 5, "disagree": 0, "too_close_to_tell": 1}, "mean_difference": -7.28, "mean_absolute_difference_as_percent_of_the_mean_size": 6.7, "mean_absolute_difference_in_changes_between_members_as_percent_of_their_mean_size": 10.0}, "LC-ωPBE-D3(BJ) against ωB97M-V": {"on_each_member's_sign": {"agree": 4, "disagree": 0}, "on_each_pair's_order": {"agree": 5, "disagree": 0, "too_close_to_tell": 1}, "mean_difference": 12.3, "mean_absolute_difference_as_percent_of_the_mean_size": 11.3, "mean_absolute_difference_in_changes_between_members_as_percent_of_their_mean_size": 2.9}, "ωB97M-V in C-PCM against ωB97M-V": {"on_each_member's_sign": {"agree": 4, "disagree": 0}, "on_each_pair's_order": {"agree": 5, "disagree": 0, "too_close_to_tell": 1}, "mean_difference": 14.0, "mean_absolute_difference_as_percent_of_the_mean_size": 12.9, "mean_absolute_difference_in_changes_between_members_as_percent_of_their_mean_size": 4.2}, "CCSD(T) against ωB97M-V": {"on_each_member's_sign": {"agree": 3, "disagree": 0}, "on_each_pair's_order": {"agree": 2, "disagree": 0, "too_close_to_tell": 1}, "mean_difference": 16.1, "mean_absolute_difference_as_percent_of_the_mean_size": 17.2, "mean_absolute_difference_in_changes_between_members_as_percent_of_their_mean_size": 10.6}}}, {"quantity": "the free energy of the whole reaction with the neutral reagent, between separate molecules with no explicit water at 25 °C, in kJ/mol", "methods_and_checks": ["Each cluster is a free molecule, whose name gives the bond that breaks after a dash, or as atoms 1 and 2 of its SMILES, and one step's rate isn't a film's etch rate. The functionals' values are def2-TZVPD single points by PySCF 2.15.1, in SMD water unless another continuum is named, on B3LYP-D4's structures, which a learned potential proposed, and with B3LYP-D4's vibrations. Any CCSD(T) is Psi4 1.11's DLPNO, with MP2's correction to the basis limit and ωB97M-V's solvation. The separate reactants are the cluster alone, and the etchant with its waters, each at 1 mol/L but for water, which is pure.", "Against eight measured equilibria, ωB97M-V's net reactions are 28 kJ/mol (109%) too favourable for the four in which HF replaces a borate's OH, and 6 (47%) off on average for the rest."], "members": [{"member": "SiF₃–SiH₃", "ωB97M-V": -119.7, "PBE0-D3(BJ)": -102.6, "r²SCAN-D4": -118.1, "LC-ωPBE-D3(BJ)": -106.5, "CCSD(T)": -119.0, "ωB97M-V in C-PCM": -124.4}, {"member": "Si(SiH₃)F₂–SiH₃", "ωB97M-V": -133.8, "PBE0-D3(BJ)": -112.8, "r²SCAN-D4": -127.5, "LC-ωPBE-D3(BJ)": -120.1, "CCSD(T)": -129.5, "ωB97M-V in C-PCM": -138.4}, {"member": "Si(SiH₃)₂F–SiH₃", "ωB97M-V": -101.8, "PBE0-D3(BJ)": -79.6, "r²SCAN-D4": -94.0, "LC-ωPBE-D3(BJ)": -87.3, "CCSD(T)": -95.5, "ωB97M-V in C-PCM": -106.1}, {"member": "Si(SiH₃)₃–SiH₃", "ωB97M-V": -47.2, "PBE0-D3(BJ)": -25.9, "r²SCAN-D4": -39.5, "LC-ωPBE-D3(BJ)": -32.0, "CCSD(T)": -39.0, "ωB97M-V in C-PCM": -51.3}], "agreement": {"margin": 4.0, "all methods": {"on_each_member's_sign": {"agree": 4, "disagree": 0}, "on_each_pair's_order": {"agree": 6, "disagree": 0}}, "PBE0-D3(BJ) against ωB97M-V": {"on_each_member's_sign": {"agree": 4, "disagree": 0}, "on_each_pair's_order": {"agree": 6, "disagree": 0}, "mean_difference": 20.4, "mean_absolute_difference_as_percent_of_the_mean_size": 20.3, "mean_absolute_difference_in_changes_between_members_as_percent_of_their_mean_size": 5.6}, "r²SCAN-D4 against ωB97M-V": {"on_each_member's_sign": {"agree": 4, "disagree": 0}, "on_each_pair's_order": {"agree": 6, "disagree": 0}, "mean_difference": 5.85, "mean_absolute_difference_as_percent_of_the_mean_size": 5.8, "mean_absolute_difference_in_changes_between_members_as_percent_of_their_mean_size": 7.2}, "LC-ωPBE-D3(BJ) against ωB97M-V": {"on_each_member's_sign": {"agree": 4, "disagree": 0}, "on_each_pair's_order": {"agree": 6, "disagree": 0}, "mean_difference": 14.2, "mean_absolute_difference_as_percent_of_the_mean_size": 14.1, "mean_absolute_difference_in_changes_between_members_as_percent_of_their_mean_size": 2.4}, "CCSD(T) against ωB97M-V": {"on_each_member's_sign": {"agree": 4, "disagree": 0}, "on_each_pair's_order": {"agree": 6, "disagree": 0}, "mean_difference": 4.88, "mean_absolute_difference_as_percent_of_the_mean_size": 4.8, "mean_absolute_difference_in_changes_between_members_as_percent_of_their_mean_size": 8.8}, "ωB97M-V in C-PCM against ωB97M-V": {"on_each_member's_sign": {"agree": 4, "disagree": 0}, "on_each_pair's_order": {"agree": 6, "disagree": 0}, "mean_difference": -4.42, "mean_absolute_difference_as_percent_of_the_mean_size": 4.4, "mean_absolute_difference_in_changes_between_members_as_percent_of_their_mean_size": 0.8}}}]}